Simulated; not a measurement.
{"formula": "Zr5ZnSb3", "space_group": "P6_3/mcm", "property": "surface energy and work function", "of": {"face": "(1 0 -1 1)", "terminations": ["Zn, with Zr at 0.08 Å beneath it as cut", "Zr, with Sb at 0.54 Å beneath it as cut"]}, "method": {"name": "r²SCAN on a slab", "program": "dft", "known_error": "In our r²SCAN tests, work functions were 0.2 eV too low on average and up to 0.7 (37 faces of 16 crystals), and five elements' mean surface energies within 21% of measurement; compounds' are untested."}, "notes": ["The surface stress is rough: in our test on one face of a metal, it went from 0.8 to 1.9 N/m with the mesh and the thickness.", "The cut breaks 19.5 Zr–Sb (2.95 to 3.09 Å), 17.1 Zr–Zr (2.92 to 3.73 Å), 6.1 Zr–Zn (2.73 Å) and 1.2 Zn–Zn (2.92 Å) bonds per nm², for the two new faces together.", "The slab's two sides differ, so its energy and stress are their means, and any pair of numbers is in the order of the terminations.", "The slab is bare and stoichiometric. A learned potential (PET-OMat) chose its cut and starting positions, from which r²SCAN relaxed it, with its middle held. A reconstruction may have been missed, and no other thickness was tried.", "The values leave out spin–orbit coupling."], "values": {"mean_surface_energy_J_per_m2": 1.59, "work_function_eV": [3.71, 3.57], "mean_tensile_surface_stress_averaged_over_directions_N_per_m": 1.7, "outer_atoms_move_out_from_slab_middle_A": [{"Zn": 0.01}, {"Zr": -0.4}]}, "structure": {"cell": {"a": 8.635, "c": 5.847}, "sites": [["Zr", "4d", "1/3", "2/3", 0], ["Zr", "6g", 0.2677, 0, 0.25], ["Zn", "2b", 0, 0, 0], ["Sb", "6g", 0.6148, 0, 0.25]], "relaxed_in": "r²SCAN", "starting_structure": "a calculated one from the Materials Project", "slab": {"atoms": 54, "thickness_A": 13.8, "surface_cell": {"a": 8.64, "b": 10.43, "gamma": 65.5}}}, "ground_state": {"method": "r²SCAN", "program": "dft", "energy_above_hull_meV_per_atom": 0, "magnetic_order": "none"}, "notes_on_the_results": {"notes": ["Another cut of this face gives 1.58 J/m²."]}, "run_times": {"this_property": ["The learned potential PET-OMat, first guess at the structure, which DFT may not use (18 atoms): 15 s on 4 vCPUs (AMD EPYC).", "The learned potential PET-OMat, screening and relaxations of candidate slabs, 3 runs (at most 112 atoms): from 46 s (1 face) to 2.3 min (11 faces) on 16 vCPUs, summing to 4.1 min.", "r²SCAN relaxation in a fixed cell (36 atoms, 35 k-points, cell with vacuum, 4 steps): 54 s on 4 vCPUs (AMD EPYC).", "r²SCAN relaxation in a fixed cell, 5 runs (cell with vacuum): from 61 s (36 atoms, 25 k-points, 5 steps) to 11 min (108 atoms, 12 k-points, 7 steps) on 16 vCPUs (Intel Xeon), summing to 21 min.", "r²SCAN single point, 9 runs: from 19 s (18 atoms, 588 k-points) to 5.0 min (54 atoms, 42 k-points, cell with vacuum) on 16 vCPUs, summing to 19 min.", "r²SCAN single point, 2 runs: 1.9 min (18 atoms, 630 k-points) and 5.5 min (36 atoms, 336 k-points) on 4 vCPUs.", "Together these used 12 vCPU-hours.", "These runs were for 6 cuts of its faces together."]}}